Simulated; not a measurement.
{"formula": "La3NiSn7", "space_group": "Amm2", "property": "plasma frequency and Fermi velocity", "method": {"name": "r²SCAN", "program": "The DFT code and BoltzTraP2 26.3.1", "known_error": "In our tests on 28 metals, its plasma frequencies missed the measured ones by 13% in the median and were mostly too high, most of all in the magnets Fe and FeSn, at 1.7 and 2.6 times the measured."}, "notes": ["BoltzTraP2 interpolated the bands from 2256 irreducible k-points. The sums over the Fermi surface are at 300 K, without spin–orbit coupling. The plasma frequency is Drude's, unscreened. All electrons are taken to have one mean free path λ, which isn't calculated. Correlations that make electrons heavier are left out."], "values": {"plasma_frequency_eV": 3.06, "rms_fermi_velocity_1e5_m_per_s": 4.87, "resistivity_times_mean_free_path_1e-16_ohm_m2": 28.9, "lowest_plasma_frequency_eV": 2.1, "highest_plasma_frequency_eV": 3.72, "resistivity_times_mean_free_path_along_best_axis_1e-16_ohm_m2": 20.9, "resistivity_times_mean_free_path_along_worst_axis_1e-16_ohm_m2": 48.2}, "structure": {"cell": {"a": 4.625, "b": 4.575, "c": 27.843}, "sites": [["La", "2a", 0, 0, 0], ["La", "2a", 0, 0, 0.3694], ["La", "2b", 0.5, 0, 0.6827], ["Ni", "2b", 0.5, 0, 0.5565], ["Sn", "2a", 0, 0, 0.1894], ["Sn", "2a", 0, 0, 0.5946], ["Sn", "2a", 0, 0, 0.777], ["Sn", "2b", 0.5, 0, 0.0943], ["Sn", "2b", 0.5, 0, 0.278], ["Sn", "2b", 0.5, 0, 0.466], ["Sn", "2b", 0.5, 0, 0.8998]], "relaxed_in": "r²SCAN", "starting_structure": "a calculated one, made by putting other elements into a structure from the Materials Project or the Crystallography Open Database and relaxing it with the learned potential PET-OMat"}, "ground_state": {"method": "r²SCAN", "program": "dft", "energy_above_hull_meV_per_atom": 9, "magnetic_order": "none"}, "notes_on_the_results": {"notes": ["The plasma frequency is 3.72 eV along b, 3.12 along a and 2.10 along c, with a root mean square of 3.06. On their own k-mesh, these sums have 0.40 states per eV and atom at the Fermi level.", "The resistivity times λ is 20.9 × 10⁻¹⁶ Ω m² along b, 28.4 along a and 48.2 along c, with a harmonic mean of 28.9."]}, "run_times": {"this_property": ["r²SCAN single point with band energies, 10 runs (11 atoms, 243 k-points): from 24 s (bands at 60 k-points) to 2.5 min (bands at 872 k-points) on 16 vCPUs, summing to 12 min.", "BoltzTraP2, band interpolation and Boltzmann transport, 5 runs (11 atoms): from 2 s (6 bands, 60 irreducible k-points) to 27 s (7 bands, 2,256 irreducible k-points) on 4 vCPUs (Intel Xeon), summing to 40 s.", "Together these used 3.2 vCPU-hours."]}}